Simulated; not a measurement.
{"formula": "Sr3AlP3", "space_group": "Cmce", "property": "point defect", "of": {"defect": "interstitial Al"}, "method": {"name": "DD-RSH-CAM supercell at one k-point, with the atoms held where r²SCAN+rVV10 left them after a search in PBEsol, and corrected for its size", "program": "VASP 6.6.1, with our DFT code for the band gap and the permittivities, and pydefect 0.10.1 for the correction"}, "notes": ["Charges from +3 to +1 were calculated, in a supercell of 56 atoms whose images lie 9.9 Å apart. There, at one mean-value k-point, away from Γ, VASP relaxed eight defect structures with PBEsol, and then, with r²SCAN+rVV10, the best at each charge that the defect held. A relaxation stops, often at its first step in the second functional, once it is predicted to gain under 4 meV more in the first or 8 meV in the second, and that gain is counted. One that runs out of steps may have up to 50 meV left. The size correction (after Kumagai and Oba) uses a static permittivity of 14.5 to 16.3 by axis.", "VASP then ran DD-RSH-CAM on four of the defect's structures and on the perfect cell, with the atoms held. Those are the states that were stable in r²SCAN or might become so, and the hybrid hasn't tested any other charge. The valence-band top is the perfect cell's highest level, moved by r²SCAN's step from its k-point to the true top, and the gap of 2.0 eV is DD-RSH-CAM's by our DFT code. DD-RSH-CAM's share of exact exchange falls from 100% at short range to 14% at long range, which is the inverse of the crystal's electronic permittivity, and is half way between at 0.4 Å.", "Only its likeliest places were calculated, so a lower one may have been missed. Only the nearest neighbours are listed, so longer bonds may be left out.", "The remaining notes are on the crystal's structure and ground state.", "The gap in r²SCAN+rVV10 is typically 20 to 30% too narrow, by our tests."], "caution": "The crystal's structure or ground state is in some doubt; see the notes after the results.", "values": {"host_band_gap_eV": 2.01, "stable_charges": [3, 1, 0], "further_charges_may_be_stable": true, "transition_levels": [{"charges": "+3/+1", "above_valence_band_eV": 1.41, "below_conduction_band_eV": 0.6}, {"charges": "+1/0", "above_valence_band_eV": null, "below_conduction_band_eV": null}]}, "structure": {"cell": {"a": 18.642, "b": 6.435, "c": 12.372}, "sites": [["Sr", "8f", 0, 0.1688, 0.1529], ["Sr", "16g", 0.1772, 0.1848, 0.8684], ["Al", "8d", 0.4159, 0, 0], ["P", "8f", 0, 0.2075, 0.4003], ["P", "16g", 0.1576, 0.2004, 0.6189]], "relaxed_in": "r²SCAN+rVV10", "starting_structure": "a calculated one from the Alexandria database"}, "ground_state": {"method": "r²SCAN+rVV10", "program": "our DFT code", "energy_above_hull_meV_per_atom": 0, "magnetic_order": "none"}, "notes_on_the_results": {"notes": ["As the Fermi level rises through the gap, the defect's charge goes from +3 to +1, then 0. (+3/+1) lies 1.41 eV above the valence-band top and 0.60 eV below the conduction-band bottom. It takes more than one electron at once, but there the charge +2 lies 0.08 eV higher, so near that a negative U isn't shown. (+1/0) isn't settled: at a charge of 0, its electron might trap itself in so polar a crystal, and no distortion that would trap it was calculated. It isn't known whether the defect can turn negative.", "Counting from the valence-band top, the study from r²SCAN+rVV10's energies, in HSE06's gap of 1.8 eV, has (+3/+2) at 1.24 eV; (+2/+1) at 1.28 eV; (+1/0) not settled. That puts (+3/+2) 0.55 eV and (+2/+1) 0.52 eV below HSE06's conduction-band bottom. That study's energy at a charge of +2 isn't plain r²SCAN's, whose self-interaction tends to spread a carrier. The trapped electron's energy is taken from its orbital, as calculated in the same structure without that carrier. Not all of that study's levels are settled.", "At a charge of +3, it has 4 P at 2.40 to 2.45 Å. At a charge of +1, it has 3 P at 2.37 to 2.51 Å and 1 Sr at 2.83 Å.", "With self-interaction taken out, the study in r²SCAN traps an electron 0.55 eV from the conduction-band bottom, at a charge of +2. Methods can differ by half an eV or more on such a carrier, even on one structure.", "The remaining notes are on the crystal's structure and ground state.", "Learned potentials relaxed some other structures of this formula and put them higher, and DFT didn't calculate them, so one may still be lower."], "on_the_method": {"known_error": "This sort of defect wasn't checked systematically, but donors' levels deeper than 0.1 eV were 0.4 eV from measured ones on average, and anion vacancies' 0.2 eV."}}, "run_times": {"this_property": ["Our DFT code, r²SCAN DFPT permittivity and Born charges with their ground state (28 atoms, 45 k-points, further k-points of its own for the field's response): 1.9 min on 16 vCPUs (AMD EPYC).", "Our DFT code, RPA@r²SCAN dielectric matrix at one q-point with its ground state (28 atoms, 3 k-points, 3,096 empty bands, 100 eV screening cutoff): 4.3 min on 16 vCPUs (AMD EPYC).", "Our DFT code, DD-RSH-CAM single point (28 atoms, 12 k-points): 1.7 min on 32 vCPUs (AMD EPYC).", "Our DFT code, r²SCAN single point (28 atoms, 12 k-points): 15 s on 4 vCPUs (AMD EPYC).", "Our DFT code, r²SCAN single point (28 atoms, 48 k-points): 19 s on 16 vCPUs (AMD EPYC).", "Our DFT code, r²SCAN single point with band energies (28 atoms, 12 k-points, bands at 31 k-points): 17 s on 16 vCPUs (AMD EPYC).", "Our DFT code, r²SCAN single point with band energies (28 atoms, 12 k-points, bands at 4 k-points): 19 s on 4 vCPUs (AMD EPYC).", "Our DFT code, HSE06 single point (28 atoms, 12 k-points): 90 s on 32 vCPUs (AMD EPYC).", "Our DFT code, r²SCAN single point with band energies (28 atoms, 45 k-points, bands at 4 k-points): 10 s on 16 vCPUs (AMD EPYC).", "Our DFT code, r²SCAN DFPT Γ-point phonons, permittivity and Born charges with their ground state (28 atoms, 45 k-points, further k-points of its own for the field's response): 3.6 min on 16 vCPUs (AMD EPYC).", "pydefect, finite-size charge corrections, 22 runs: 2 to 6 s each on 4 vCPUs, summing to 63 s.", "Its runs, timed or not, include those on the perfect crystal, and the semilocal search for the defect's structures."]}}